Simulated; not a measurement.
{"formula": "In2Ga3Sn2", "space_group": "P-1", "property": "electric field gradients and quadrupole couplings", "method": {"name": "r²SCAN", "program": "dft", "known_error": "In our tests on 74 crystals, 83 quadrupole couplings of various elements lay typically 10% from the measured ones, and within 25% four times in five, though small ones can be far off."}, "notes": ["The gradients are for atoms at rest. Vzz is the tensor's principal value of largest size. A coupling is the size of eQVzz/h, for the isotope's tabulated quadrupole moment Q (Stone, IAEA, INDC(NDS)-0833, 2021). A site's number counts its element's sites in the structure's order.", "Spin–orbit coupling is left out, which can move the gradients at and beside In and Sn. In our tests it moved some heavy elements' by next to nothing, and Bi's in Bi₂Se₃ by over half.", "The remaining notes are on the crystal's structure and ground state.", "r²SCAN puts grey tin, the reference for Sn, about 0.1 eV per atom too far below white tin, the metal (against the real difference in Mehl et al., arXiv:2010.07168). So a metal's formation energy can be about 0.1 eV too high for each Sn atom, as our fit to measured intermetallics also finds, with a wide scatter. That changes its energy above the hull only where elemental Sn is a competing phase."], "caution": "Some of these results are doubtful; see the notes after them.", "structure": {"cell": {"a": 4.631, "b": 6.51, "c": 6.024, "alpha": 93.82, "beta": 92.14, "gamma": 109.33}, "sites": [["In", "2i", 0.4659, 0.9292, 0.7234], ["Ga", "1a", 0, 0, 0], ["Ga", "2i", 0.1408, 0.3776, 0.2486], ["Sn", "2i", 0.2471, 0.3698, 0.7271]], "relaxed_in": "r²SCAN", "starting_structure": "a calculated one from the Alexandria database"}, "values": {"sites": {"In": {"Vzz_1e21_V_per_m2": 8.49, "asymmetry": 0.35, "isotope": "115In", "quadrupole_coupling_size_MHz": 158, "highest_NQR_line_MHz": 26.1}, "Ga1": {"Vzz_1e21_V_per_m2": -3.42, "asymmetry": 0.98, "isotope": "69Ga", "quadrupole_coupling_size_MHz": 14.2, "highest_NQR_line_MHz": 8.14}, "Ga2": {"Vzz_1e21_V_per_m2": -4.69, "asymmetry": 0.32, "Vzz_axis": "towards a neighbouring Sn", "isotope": "69Ga", "quadrupole_coupling_size_MHz": 19.4, "highest_NQR_line_MHz": 9.85}, "Sn": {"Vzz_1e21_V_per_m2": -4.46, "asymmetry": 0.17}}}, "ground_state": {"method": "r²SCAN", "program": "dft", "energy_above_hull_meV_per_atom": 86, "magnetic_order": "none"}, "notes_on_the_results": {"notes": ["By Löwdin's projections, Ga1's p orbital along the axis of Vzz holds 0.75 electrons, and the two across it 0.72 each on average; Ga2's p orbital along the axis of Vzz holds 0.75 electrons, and the two across it 0.64 each on average. These counts move charge from anions to cations, so they compare only between sites with like neighbours, and to about 0.03 electron. In our tests an imbalance of under 0.2 electron followed the gradient poorly.", "At In and Sn, a coarser mesh of k-points may change the gradient by up to a quarter, or by 0.04 × 10²¹ V/m² where it is small.", "Where the asymmetry is near 1, Vzz's sign and axis say little.", "The remaining notes are on the crystal's structure and ground state.", "The crystal's relaxation moved far from the starting structure."]}, "run_times": {"this_property": ["r²SCAN single point with electric field gradients, 2 runs (7 atoms): 24 s (1,260 k-points) and 38 s (2,640 k-points) on 16 vCPUs (AMD EPYC).", "r²SCAN single point (7 atoms, 616 k-points): 22 s on 16 vCPUs (AMD EPYC).", "Together these used 22 vCPU-minutes."]}}